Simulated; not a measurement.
{"formula": "Zr2RhZn", "space_group": "P4/mmm", "property": "optical response and colour of a metal", "method": {"name": "r²SCAN", "program": "dft", "known_error": "In our tests on 21 metals, its reflectance near 633 nm missed the measured one by 4 percentage points in the median, but by 19 to 28 in copper, TiN and AuAl₂, and in an earlier test by 38 in VN."}, "notes": ["The spectrum is that of independent particles, without local fields or spin–orbit coupling. The free electrons' damping isn't calculated, but taken as 0.1 eV. The transitions between bands are smeared by 0.1 eV, and their lifetimes, which would smooth peaks and dips, are left out.", "A reflectance is a flat surface's at normal incidence, and the colour is that of its mirror reflection in daylight. They and ε are means over polarisations. The film is free-standing and has that mean ε, and the sunlight is AM1.5G. The sphere is far smaller than the wavelength, and a value for a range is a mean over photon energy.", "The lowest plasmon is taken as the first energy at which ε₁ rises through zero with an ε₂ under 2, or under 5 if that zero is sharp. The strongest peak of energy loss can lie far higher. Over 8 eV ε₁ often grazes zero, so the plasmon can be many eV wide, and another zero could have counted. Its energy hasn't been tested against measurement."], "values": {"unscreened_plasma_energy_of_free_electrons_eV": 4.7, "least_unscreened_plasma_energy_over_polarisations_eV": 4.39, "polarisation_of_plasmon_and_onset": "along c", "lowest_plasmon_eV": 14.07, "interband_onset_eV": null, "reflectance_percent": {"450 nm": 45, "550 nm": 54, "633 nm": 60, "650 nm": 60}, "permittivity_at_633_nm": {"ε1": -6.1, "ε2": 21}, "interband_ε2": {"0.5 eV": 29, "0.75 eV": 30, "1 eV": 45, "1.25 eV": 32, "1.5 eV": 22, "2 eV": 19, "3 eV": 12, "5 eV": 9.6}, "plasmonic_quality_−ε1/ε2_at_633_nm": 0.3, "colour_CIELAB": {"L*": 78, "a*": 3, "b*": 9, "C*": 9}, "sunlight_absorbed_by_an_opaque_piece_percent": 42, "daylight_through_a_10_nm_film_percent": 28, "width_of_hyperbolic_range_eV": 0.0, "absorption_of_a_small_sphere_in_water_um2_per_um3": {"400 to 700 nm": 17, "700 to 1350 nm": 5.1}, "mean_interband_ε2_from_800_to_2500_nm": 32}, "structure": {"cell": {"a": 4.619, "c": 3.38}, "sites": [["Zr", "2e", 0, 0.5, 0.5], ["Rh", "1a", 0, 0, 0], ["Zn", "1c", 0.5, 0.5, 0]], "relaxed_in": "r²SCAN", "starting_structure": "a calculated one from the Alexandria database"}, "ground_state": {"method": "r²SCAN", "program": "dft", "energy_above_hull_meV_per_atom": 75, "magnetic_order": "none"}, "notes_on_the_results": {"notes": ["The free electrons' plasma energy is 4.70 eV (4.4 across c and 5.3 along c). The plasmon is given for light polarised along c, where the crystal conducts best. That polarisation's ε₁ first rises through zero at 1.86 eV, but with an ε₂ of 17 that is too damped to count as a plasmon. The lowest zero that is sharp, or has little loss, is the plasmon at 14.07 eV.", "Up to 8 eV, the mean ε₂ of the transitions between bands has local peaks of 45 at 1.0 eV and 15 at 3.9 eV. For light polarised along c, the ε₂ of the transitions between bands is already over 1 at 0.3 eV, the lowest energy that is looked at, so no onset is given. A clear window, in which it stays under 1 just above the plasmon, is looked for only where the plasmon lies under 5 eV.", "At 633 nm, by axis, ε is −9.5 + 23i across c and 0.69 + 16i along c. Depending on the polarisation, it reflects 65% across c and 50% along c, a contrast of 15 points.", "The absorption of a small sphere of it in water has no strong, clear peak between 0.5 and 5 eV, but rises to 56 μm² per μm³ by 5 eV. The sphere's plasmon needs ε₁ near −3.5 and a small ε₂.", "From 1.87 eV to 2.63 eV, ε₁ is negative for one polarisation and positive for another, and that is the widest of several such stretches. But to count as hyperbolic it has to be larger in size than ε₂ in both, and no such range is 0.05 eV wide. Within that stretch it comes nearest at 2.44 eV, where ε is −2.0 + 12i across c and 2.4 + 14i along c."]}, "run_times": {"this_property": ["r²SCAN single point with independent-particle optics (4 atoms, 784 k-points, 392-point k-mesh for the optics, 65 bands, k·p interpolation between the k-points): 51 s on 4 vCPUs (Intel Xeon)."]}}